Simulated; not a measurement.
{"material": "La₀.₅Y₀.₅AlO₃/BiAlO₃ on BiAlO₃(001)", "family": "junctions of perovskite oxides", "design": {"substrate": "BiAlO3", "face": "001", "first": "La0.5Y0.5AlO3", "second": "BiAlO3"}, "junction": "La₀.₅Y₀.₅AlO₃/BiAlO₃ on BiAlO₃(001)", "structure": "perovskite", "substrate": "BiAlO₃", "face": "(001)", "method": {"program": "dft", "version": "0.2.0 for most permittivities and relaxations of superlattices", "settings": "PAW at 520 eV. Each layer is relaxed in r²SCAN as a strained bulk crystal. Its band edges are those of a dielectric-dependent hybrid, which is PBE0 with its share of exact exchange set once to the inverse of the layer's electronic permittivity in r²SCAN. r²SCAN adds the shifts from a finer k-mesh and from spin–orbit coupling. The potentials at the atoms of an r²SCAN superlattice line up the two layers, whose middles are held while the interfaces relax, and the barriers are the mean of its two interfaces'."}, "check_against_measurements": {"summary": "The barrier for holes was compared with five measured junctions (Schafranek et al., 2011; Treske et al., 2015; Baniecki et al., 2017; Kim et al., 2019; Hoffmann et al., 2026), which are too few for a verdict. Two of the five are photoemission values that their authors think 0.3 and 0.4 eV too small, and two more junctions were left out since laboratories disagree. Its mean error was 0.58 eV in a value, more than the measured values' mean size of 0.34 eV, and 0.43 eV in a change between two junctions, which beats predicting no change (0.73 eV) only through one of the five. Two barriers calculated as 1.1 eV were measured as 0.16 and 0.30 eV, and one calculated as −0.54 eV as 0.15 eV. HSE06, which hadn't been chosen beforehand, did better on the same five, with 0.37 eV in a value and 0.16 eV in a change. The barrier for electrons did worse than predicting no change, with a mean error of 1.2 eV on six junctions, whose values were derived from valence offsets and gaps, or from tunnelling fits that their authors call underestimates (Kim et al., 2017 and 2019; Cho et al., 2021). Alloys and the gaps are unchecked.", "properties": {"barrier for holes": {"bar": "missed, with too few cases, an error in a change of 0.43 eV, against a bar of 0.35 and 0.73 for predicting no change, and an error in a value of 0.58 eV, against a bar of 0.17", "least_change_taken_as_resolved": "0.75 eV"}}, "failed": {"barrier for electrons": "an error in a change of 0.83 eV, against a bar of 0.13 and 0.27 for predicting no change"}}, "warnings": "An alloy is one small ordered cell, the interfaces are undoped, and the atoms don't vibrate. Whether a layer could be grown, or would relax its strain, separate or take another structure, is untested. Each bulk layer keeps a centre of inversion, so a ferroelectric is calculated unpolarised. The superlattice's free planes can polarise. In five junctions with a titanate, barring their moves in the plane changed the r²SCAN line-up by up to 0.05 eV. Relaxed in the DFT code's r²SCAN, eleven alloys' lattice constants lay from 0.1% below to 0.8% above the interpolated ones, so an alloy's strains can be out by that much. Two B cations in equal amounts are in rock-salt order, whose gap may be far from a random alloy's. The layers share an AO plane at one interface and a BO₂ plane at the other, and the barriers are the mean of the two. Those planes leave no charge even where the cations' valences differ, so any electron gas is left out.", "definitions": "The barrier for electrons is the second layer's conduction edge less the first's, and that for holes is the first's valence edge less the second's. Of the four methods, the last is the result, and the only one that the check against measurements speaks of. The substrate only sets the lattice in the plane. Strain is positive under tension, against a lattice that in an alloy is interpolated linearly between calculated ones.", "barriers_from_the_first_layer_into_the_second_eV": {"r²SCAN": {"electrons": -1.414, "holes": -0.685}, "HSE06": {"electrons": -1.613, "holes": -0.908}, "dielectric-dependent hybrid": {"electrons": -1.807, "holes": -1.306}, "that hybrid with spin–orbit coupling": {"electrons": -2.392, "holes": -1.265}}, "calculated_alignment": "straddling (type I)", "layers": [{"material": "La₀.₅Y₀.₅AlO₃", "is_an_ordered_model_of_an_alloy": true, "strains_along_the_cell_vectors_in_the_plane_percent": [0.91, 0.91], "principal_strains_in_the_plane_percent": [0.91, 0.91], "strain_along_the_growth_percent": -0.63, "mean_bonds_A": {"Al–O": 1.913}, "mean_B_O_B_angles_degrees": {"in the plane": 160.7, "across the plane": 157.5}, "electronic_permittivity_r2scan": 4.13, "share_of_exact_exchange": 0.242, "orbitals_of_the_edges_r2scan": {"valence": {"O 2p": 0.938, "La 5p": 0.012, "La 5d": 0.036, "Y 4d": 0.007}, "conduction": {"O 2s": 0.046, "O 2p": 0.079, "La 5d": 0.447, "La 4f": 0.046, "Y 4d": 0.38}}, "gap_eV": {"r²SCAN": 4.931, "HSE06": 5.948, "dielectric-dependent hybrid": 6.63, "that hybrid with spin–orbit coupling": 6.631}, "structure_before_relaxing_A": {"symbols": ["O", "O", "O", "O", "O", "O", "O", "O", "O", "O", "O", "O", "Al", "Al", "Al", "Al", "La", "Y", "La", "Y"], "cell": [[5.35, 0.0, 0.0], [0.0, 5.35, 0.0], [0.0, 0.0, 7.45657]], "positions": [[1.20375, 1.47125, -0.186443], [3.87875, 1.20375, 0.186443], [1.47125, 4.14625, -0.186443], [4.14625, 3.87875, 0.186443], [0.267459, 0.0, 1.864142], [2.407541, 2.675, 1.864142], [1.20375, 1.47125, 3.914728], [3.87875, 1.20375, 3.541842], [1.47125, 4.14625, 3.914728], [4.14625, 3.87875, 3.541842], [-0.267459, 0.0, 5.592427], [2.942459, 2.675, 5.592427], [0.0, 0.0, 0.0], [2.675, 2.675, 0.0], [0.0, 0.0, 3.728285], [2.675, 2.675, 3.728285], [2.675, 0.0, 1.864142], [0.0, 2.675, 1.864142], [2.675, 0.0, 5.592427], [0.0, 2.675, 5.592427]]}, "structure_after_relaxing_A": {"symbols": ["O", "O", "O", "O", "O", "O", "O", "O", "O", "O", "O", "O", "Al", "Al", "Al", "Al", "La", "Y", "La", "Y"], "cell": [[5.35, 0.0, 0.0], [0.0, 5.35, 0.0], [0.0, 0.0, 7.449827]], "positions": [[1.175287, 1.503237, 7.147465], [3.903682, 1.227528, 0.211981], [1.446318, 4.122472, 7.237847], [4.174713, 3.846763, 0.302362], [0.298325, 0.155918, 1.862457], [2.273426, 2.642436, 1.862457], [1.175287, 1.503237, 4.027276], [3.903682, 1.227528, 3.512933], [1.446318, 4.122472, 3.936894], [4.174713, 3.846763, 3.422552], [5.051675, -0.155918, 5.587371], [3.076574, 2.707564, 5.587371], [0.0, -0.0, -0.0], [2.675, 2.675, -0.0], [0.0, -0.0, 3.724914], [2.675, 2.675, 3.724914], [2.701418, -0.105974, 1.862457], [-0.023977, 2.500958, 1.862457], [2.648582, 0.105974, 5.587371], [0.023977, 2.849042, 5.587371]]}}, {"material": "BiAlO₃", "is_an_ordered_model_of_an_alloy": false, "strains_along_the_cell_vectors_in_the_plane_percent": [0.0, 0.0], "principal_strains_in_the_plane_percent": [0.0, 0.0], "strain_along_the_growth_percent": -0.19, "mean_bonds_A": {"Al–O": 1.921}, "mean_B_O_B_angles_degrees": {"in the plane": 159.6, "across the plane": 159.1}, "electronic_permittivity_r2scan": 6.09, "share_of_exact_exchange": 0.164, "orbitals_of_the_edges_r2scan": {"valence": {"O 2s": 0.009, "O 2p": 0.839, "Bi 6s": 0.131, "Bi 6p": 0.014}, "conduction": {"O 2s": 0.128, "O 2p": 0.141, "Al 3s": 0.007, "Bi 6p": 0.723}}, "gap_eV": {"r²SCAN": 2.832, "HSE06": 3.427, "dielectric-dependent hybrid": 3.518, "that hybrid with spin–orbit coupling": 2.973}, "structure_before_relaxing_A": {"symbols": ["O", "O", "O", "O", "O", "O", "O", "O", "O", "O", "O", "O", "Al", "Al", "Al", "Al", "Bi", "Bi", "Bi", "Bi"], "cell": [[5.35, 0.0, 0.0], [0.0, 5.35, 0.0], [0.0, 0.0, 7.565]], "positions": [[1.20375, 1.47125, -0.189151], [3.87875, 1.20375, 0.189151], [1.47125, 4.14625, -0.189151], [4.14625, 3.87875, 0.189151], [0.267463, 0.0, 1.89125], [2.407537, 2.675, 1.89125], [1.20375, 1.47125, 3.971651], [3.87875, 1.20375, 3.593349], [1.47125, 4.14625, 3.971651], [4.14625, 3.87875, 3.593349], [-0.267463, 0.0, 5.67375], [2.942463, 2.675, 5.67375], [0.0, 0.0, 0.0], [2.675, 2.675, 0.0], [0.0, 0.0, 3.7825], [2.675, 2.675, 3.7825], [2.675, 0.0, 1.89125], [0.0, 2.675, 1.89125], [2.675, 0.0, 5.67375], [0.0, 2.675, 5.67375]]}, "structure_after_relaxing_A": {"symbols": ["O", "O", "O", "O", "O", "O", "O", "O", "O", "O", "O", "O", "Al", "Al", "Al", "Al", "Bi", "Bi", "Bi", "Bi"], "cell": [[5.35, 0.0, 0.0], [0.0, 5.35, 0.0], [0.0, 0.0, 7.550811]], "positions": [[1.175559, 1.497619, 7.298519], [3.850559, 1.177381, 0.252291], [1.499441, 4.172619, 7.298519], [4.174441, 3.852381, 0.252291], [0.338958, 0.077203, 1.887703], [2.336042, 2.752203, 1.887703], [1.175559, 1.497619, 4.027697], [3.850559, 1.177381, 3.523114], [1.499441, 4.172619, 4.027697], [4.174441, 3.852381, 3.523114], [5.011042, -0.077203, 5.663108], [3.013958, 2.597797, 5.663108], [0.0, 0.0, 0.0], [2.675, 2.675, 0.0], [0.0, 0.0, 3.775405], [2.675, 2.675, 3.775405], [2.707446, -0.194216, 1.887703], [-0.032446, 2.480784, 1.887703], [2.642554, 0.194216, 5.663108], [0.032446, 2.869216, 5.663108]]}}], "superlattice": {"thicknesses_A": {"BiAlO₃": 20.8, "La₀.₅Y₀.₅AlO₃": 24.2}, "atoms_held": [1, 3, 6, 8, 11, 14, 17, 20, 23, 26, 29, 31, 34, 36, 39, 42, 45, 48, 51, 53, 56, 59, 63, 66, 70, 73, 76, 79, 82, 85, 89, 92, 95, 98, 102, 105, 108, 111, 115, 118], "structure_before_relaxing_A": {"symbols": ["O", "O", "O", "O", "O", "O", "O", "O", "O", "O", "O", "O", "O", "O", "O", "O", "O", "O", "O", "O", "O", "O", "O", "O", "O", "O", "O", "O", "O", "O", "O", "O", "O", "Al", "Al", "Al", "Al", "Al", "Al", "Al", "Al", "Al", "Al", "Al", "Bi", "Bi", "Bi", "Bi", "Bi", "Bi", "Bi", "Bi", "Bi", "Bi", "Bi", "O", "O", "O", "O", "O", "O", "O", "O", "O", "O", "O", "O", "O", "O", "O", "O", "O", "O", "O", "O", "O", "O", "O", "O", "O", "O", "O", "O", "O", "O", "O", "O", "O", "O", "O", "O", "O", "O", "O", "Al", "Al", "Al", "Al", "Al", "Al", "Al", "Al", "Al", "Al", "Al", "Al", "Al", "La", "La", "La", "Y", "Y", "Y", "La", "La", "La", "La", "Y", "Y", "Y"], "cell": [[5.35, 0.0, 0.0], [0.0, 5.35, 0.0], [0.0, 0.0, 44.976668]], "positions": [[1.175559, 1.497619, 44.724376], [1.175559, 1.497619, 7.298519], [1.175559, 1.497619, 14.84933], [3.850559, 1.177381, 7.803102], [3.850559, 1.177381, 15.353913], [1.499441, 4.172619, 44.724376], [1.499441, 4.172619, 7.298519], [1.499441, 4.172619, 14.84933], [4.174441, 3.852381, 7.803102], [4.174441, 3.852381, 15.353913], [0.338958, 0.077203, 1.887703], [0.338958, 0.077203, 9.438514], [0.338958, 0.077203, 16.989325], [2.336042, 2.752203, 1.887703], [2.336042, 2.752203, 9.438514], [2.336042, 2.752203, 16.989325], [1.175559, 1.497619, 4.027697], [1.175559, 1.497619, 11.578508], [1.175559, 1.497619, 19.129319], [3.850559, 1.177381, 3.523114], [3.850559, 1.177381, 11.073925], [3.850559, 1.177381, 18.624736], [1.499441, 4.172619, 4.027697], [1.499441, 4.172619, 11.578508], [1.499441, 4.172619, 19.129319], [4.174441, 3.852381, 3.523114], [4.174441, 3.852381, 11.073925], [4.174441, 3.852381, 18.624736], [5.011042, 5.272797, 5.663108], [5.011042, 5.272797, 13.213919], [3.013958, 2.597797, 5.663108], [3.013958, 2.597797, 13.213919], [3.013958, 2.597797, 20.76473], [-0.0, -0.0, 0.0], [-0.0, -0.0, 7.550811], [-0.0, -0.0, 15.101622], [2.675, 2.675, 7.550811], [2.675, 2.675, 15.101622], [-0.0, -0.0, 3.775405], [-0.0, -0.0, 11.326216], [-0.0, -0.0, 18.877027], [2.675, 2.675, 3.775405], [2.675, 2.675, 11.326216], [2.675, 2.675, 18.877027], [2.707446, 5.155784, 1.887703], [2.707446, 5.155784, 9.438514], [2.707446, 5.155784, 16.989325], [5.317554, 2.480784, 1.887703], [5.317554, 2.480784, 9.438514], [5.317554, 2.480784, 16.989325], [2.642554, 0.194216, 5.663108], [2.642554, 0.194216, 13.213919], [0.032446, 2.869216, 5.663108], [0.032446, 2.869216, 13.213919], [0.032446, 2.869216, 20.76473], [1.175287, 1.503237, 22.324825], [1.175287, 1.503237, 29.774652], [1.175287, 1.503237, 37.224479], [3.903682, 1.227528, 22.839168], [3.903682, 1.227528, 30.288995], [3.903682, 1.227528, 37.738822], [3.903682, 1.227528, 0.211981], [1.446318, 4.122472, 22.415207], [1.446318, 4.122472, 29.865034], [1.446318, 4.122472, 37.314861], [4.174713, 3.846763, 22.929549], [4.174713, 3.846763, 30.379376], [4.174713, 3.846763, 37.829203], [4.174713, 3.846763, 0.302362], [0.298325, 0.155918, 24.489644], [0.298325, 0.155918, 31.939471], [0.298325, 0.155918, 39.389298], [2.273426, 2.642436, 24.489644], [2.273426, 2.642436, 31.939471], [2.273426, 2.642436, 39.389298], [1.175287, 1.503237, 26.654463], [1.175287, 1.503237, 34.10429], [1.175287, 1.503237, 41.554117], [3.903682, 1.227528, 26.14012], [3.903682, 1.227528, 33.589947], [3.903682, 1.227528, 41.039774], [1.446318, 4.122472, 26.564081], [1.446318, 4.122472, 34.013908], [1.446318, 4.122472, 41.463735], [4.174713, 3.846763, 26.049739], [4.174713, 3.846763, 33.499566], [4.174713, 3.846763, 40.949393], [5.051675, 5.194082, 20.764731], [5.051675, 5.194082, 28.214558], [5.051675, 5.194082, 35.664385], [5.051675, 5.194082, 43.114212], [3.076574, 2.707564, 28.214558], [3.076574, 2.707564, 35.664385], [3.076574, 2.707564, 43.114212], [-0.0, -0.0, 22.627187], [-0.0, -0.0, 30.077014], [-0.0, -0.0, 37.526841], [2.675, 2.675, 22.627187], [2.675, 2.675, 30.077014], [2.675, 2.675, 37.526841], [2.675, 2.675, -0.0], [-0.0, -0.0, 26.352101], [-0.0, -0.0, 33.801928], [-0.0, -0.0, 41.251755], [2.675, 2.675, 26.352101], [2.675, 2.675, 33.801928], [2.675, 2.675, 41.251755], [2.701418, 5.244026, 24.489644], [2.701418, 5.244026, 31.939471], [2.701418, 5.244026, 39.389298], [5.326023, 2.500958, 24.489644], [5.326023, 2.500958, 31.939471], [5.326023, 2.500958, 39.389298], [2.648582, 0.105974, 20.764731], [2.648582, 0.105974, 28.214558], [2.648582, 0.105974, 35.664385], [2.648582, 0.105974, 43.114212], [0.023977, 2.849042, 28.214558], [0.023977, 2.849042, 35.664385], [0.023977, 2.849042, 43.114212]]}, "structure_after_relaxing_A": {"symbols": ["O", "O", "O", "O", "O", "O", "O", "O", "O", "O", "O", "O", "O", "O", "O", "O", "O", "O", "O", "O", "O", "O", "O", "O", "O", "O", "O", "O", "O", "O", "O", "O", "O", "Al", "Al", "Al", "Al", "Al", "Al", "Al", "Al", "Al", "Al", "Al", "Bi", "Bi", "Bi", "Bi", "Bi", "Bi", "Bi", "Bi", "Bi", "Bi", "Bi", "O", "O", "O", "O", "O", "O", "O", "O", "O", "O", "O", "O", "O", "O", "O", "O", "O", "O", "O", "O", "O", "O", "O", "O", "O", "O", "O", "O", "O", "O", "O", "O", "O", "O", "O", "O", "O", "O", "O", "Al", "Al", "Al", "Al", "Al", "Al", "Al", "Al", "Al", "Al", "Al", "Al", "Al", "La", "La", "La", "Y", "Y", "Y", "La", "La", "La", "La", "Y", "Y", "Y"], "cell": [[5.35, 0.0, 0.0], [0.0, 5.35, 0.0], [0.0, 0.0, 44.976668]], "positions": [[1.139994, 1.512942, 44.685557], [1.175559, 1.497619, 7.298519], [1.159153, 1.51192, 14.857386], [3.850559, 1.177381, 7.803102], [3.846723, 1.187073, 15.32719], [1.393452, 4.091219, 44.725971], [1.499441, 4.172619, 7.298519], [1.478918, 4.170187, 14.841599], [4.174441, 3.852381, 7.803102], [4.133306, 3.889201, 15.363302], [0.291149, 0.126865, 1.885205], [0.338958, 0.077203, 9.438514], [0.284829, 0.117089, 16.976898], [2.325825, 2.720696, 1.888797], [2.336042, 2.752203, 9.438514], [2.334591, 2.734481, 16.97376], [1.156788, 1.50975, 4.018155], [1.175559, 1.497619, 11.578508], [1.213365, 1.439178, 19.106143], [3.833676, 1.17721, 3.55194], [3.850559, 1.177381, 11.073925], [3.899257, 1.240941, 18.642348], [1.468973, 4.161036, 4.030144], [1.499441, 4.172619, 11.578508], [1.378068, 4.070036, 19.097423], [4.12518, 3.895877, 3.502145], [4.174441, 3.852381, 11.073925], [4.038852, 3.96671, 18.619642], [5.008635, 5.286469, 5.667131], [5.011042, 5.272797, 13.213919], [2.999712, 2.592341, 5.661555], [3.013958, 2.597797, 13.213919], [2.975455, 2.676964, 20.753322], [-0.000708, -0.01243, -0.003071], [0.0, 0.0, 7.550811], [-0.00085, 0.001706, 15.093537], [2.675, 2.675, 7.550811], [2.675865, 2.678652, 15.098682], [0.009014, 0.002127, 3.779705], [0.0, 0.0, 11.326216], [-0.003999, -0.022062, 18.8687], [2.676906, 2.678345, 3.773012], [2.675, 2.675, 11.326216], [2.672511, 2.667232, 18.864623], [2.818378, 5.150705, 1.922606], [2.707446, 5.155784, 9.438514], [2.802165, 5.141292, 16.955162], [5.395766, 2.445989, 1.8405], [5.317554, 2.480784, 9.438514], [5.388499, 2.426472, 17.015163], [2.683199, 0.197231, 5.653211], [2.642554, 0.194216, 13.213919], [0.075366, 2.856323, 5.668732], [0.032446, 2.869216, 13.213919], [0.082726, 2.793034, 20.794255], [1.238287, 1.433949, 22.39737], [1.175287, 1.503237, 29.774652], [1.173342, 1.504121, 37.226266], [3.934184, 1.242974, 22.862221], [3.903682, 1.227528, 30.288995], [3.902596, 1.224312, 37.740163], [3.857444, 1.210314, 0.232525], [1.437545, 4.098291, 22.431864], [1.446318, 4.122472, 29.865034], [1.447226, 4.122101, 37.31308], [4.149763, 3.865967, 22.935589], [4.174713, 3.846763, 30.379376], [4.176332, 3.843873, 37.828132], [4.086283, 3.92312, 0.254994], [0.292487, 0.134591, 24.50785], [0.298325, 0.155918, 31.939471], [0.300952, 0.149834, 39.388197], [2.279733, 2.646689, 24.505739], [2.273426, 2.642436, 31.939471], [2.274432, 2.646403, 39.388525], [1.168144, 1.506121, 26.654742], [1.175287, 1.503237, 34.10429], [1.17881, 1.503571, 41.545893], [3.899212, 1.220886, 26.147296], [3.903682, 1.227528, 33.589947], [3.905994, 1.225565, 41.030019], [1.448338, 4.12259, 26.575523], [1.446318, 4.122472, 34.013908], [1.453123, 4.122782, 41.471585], [4.177944, 3.838466, 26.064618], [4.174713, 3.846763, 33.499566], [4.184123, 3.838395, 40.957963], [5.068469, 5.26131, 20.763067], [5.050627, 5.194468, 28.219608], [5.051675, 5.194082, 35.664385], [5.048285, 5.217076, 43.104485], [3.07569, 2.703656, 28.219438], [3.076574, 2.707564, 35.664385], [3.076614, 2.682785, 43.116362], [-0.000967, -0.008343, 22.643632], [0.0, 0.0, 30.077014], [0.000555, -0.002499, 37.526337], [2.691383, 2.656169, 22.644273], [2.675, 2.675, 30.077014], [2.675223, 2.674382, 37.526585], [2.660653, 2.678699, -0.000831], [-0.002871, -0.006731, 26.36099], [0.0, 0.0, 33.801928], [0.003184, 0.005682, 41.25056], [2.67577, 2.675974, 26.360615], [2.675, 2.675, 33.801928], [2.678194, 2.666122, 41.251463], [2.694868, 5.249226, 24.490929], [2.701418, 5.244026, 31.939471], [2.703097, 5.239396, 39.394663], [5.328483, 2.495459, 24.515724], [5.326023, 2.500958, 31.939471], [5.326972, 2.496086, 39.381023], [2.662067, 0.061099, 20.715665], [2.6483, 0.106791, 28.216977], [2.648582, 0.105974, 35.664385], [2.652353, 0.093278, 43.146177], [0.022577, 2.849205, 28.220137], [0.023977, 2.849042, 35.664385], [0.029002, 2.85657, 43.071848]]}}, "run_times": ["r²SCAN relaxation of a strained layer in the DFT code, 4 runs (20 atoms): 37 to 83 s each on 16 vCPUs (AMD EPYC, Intel Xeon).", "r²SCAN bands and permittivity of a strained layer in the DFT code, 2 runs (20 atoms): 58 to 66 s each on 16 vCPUs (Intel Xeon).", "r²SCAN, HSE06, dielectric-dependent hybrid and spin–orbit levels of a strained layer in the DFT code, 2 runs (20 atoms): 90 to 92 s each on 16 vCPUs (Intel Xeon).", "r²SCAN relaxation of the superlattice (120 atoms): 174 s on 16 vCPUs (Intel Xeon)."]}